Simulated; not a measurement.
{"formula": "Na2RuNbO6", "space_group": "P2_1/c", "property": "plasma frequency and Fermi velocity", "method": {"name": "r²SCAN", "program": "The DFT code and BoltzTraP2 26.3.1", "known_error": "In our tests on 28 metals, its plasma frequencies missed the measured ones by 13% in the median and were mostly too high, most of all in the magnets Fe and FeSn, at 1.7 and 2.6 times the measured."}, "notes": ["BoltzTraP2 interpolated the bands from 1262 irreducible k-points. The sums over the Fermi surface are at 300 K, without spin–orbit coupling. The plasma frequency is Drude's, unscreened. All electrons are taken to have one mean free path λ, which isn't calculated. Correlations that make electrons heavier are left out.", "These are the figures of the magnetic order that is given, and can change much with that order.", "The remaining notes are on the crystal's structure and ground state.", "Without a U, r²SCAN can turn an insulating oxide or halide with moments into a metal.", "r²SCAN can give a metal moments that are too large, or that the real one lacks, and can choose the wrong order."], "caution": "Some of these results are doubtful; see the notes after them.", "structure": {"cell": {"a": 5.393, "b": 5.438, "c": 9.384, "beta": 125.05}, "sites": [["Na", "4e", 0.2464, 0.0275, 0.7498], ["Ru", "2a", 0, 0, 0], ["Nb", "2d", 0.5, 0, 0.5], ["O", "4e", 0.1742, 0.2122, 0.4685], ["O", "4e", 0.2566, 0.7072, 0.4682], ["O", "4e", 0.3093, 0.0121, 0.2472]], "relaxed_in": "r²SCAN", "starting_structure": "a calculated one from the Open Quantum Materials Database"}, "values": {"plasma_frequency_eV": 0.33, "rms_fermi_velocity_1e5_m_per_s": 1.52, "resistivity_times_mean_free_path_1e-16_ohm_m2": 859, "lowest_plasma_frequency_eV": 0.03, "highest_plasma_frequency_eV": 0.42, "resistivity_times_mean_free_path_along_best_axis_1e-16_ohm_m2": 561, "resistivity_times_mean_free_path_along_worst_axis_1e-16_ohm_m2": null}, "ground_state": {"method": "r²SCAN", "program": "dft", "energy_above_hull_meV_per_atom": 10, "magnetic_order": "antiferromagnetic"}, "notes_on_the_results": {"notes": ["The plasma frequency is 0.42 eV along b, 0.39 along a and 0.03 normal to the ab plane, with a root mean square of 0.33. On their own k-mesh, these sums have 0.021 states per eV and atom at the Fermi level.", "The resistivity times λ is 561 × 10⁻¹⁶ Ω m² along b, 601 along a and 23000 normal to the ab plane, with a harmonic mean of 859. A product of over 999 isn't given as a value, since it is only rough, and the k-mesh's noise can make it far too low.", "A plasma frequency under 0.2 eV may be mostly the k-mesh's noise.", "In this method it has few carriers, whose number rests on a slight overlap of the bands, so these figures are only rough.", "The remaining notes are on the crystal's structure and ground state.", "The ground state leaves out spin–orbit coupling, which is strong on Ru, and can change or remove the moments, and with them the order and any gap."]}, "run_times": {"this_property": ["r²SCAN single point with band energies, 6 runs (20 atoms, 392 k-points, spin-polarised): from 48 s (bands at 320 k-points) to 1.9 min (bands at 436 k-points) on 16 vCPUs, summing to 8.4 min.", "BoltzTraP2, band interpolation and Boltzmann transport, 3 runs (20 atoms, 8 bands): from 4 s (176 irreducible k-points) to 9 s (1,262 irreducible k-points) on 4 vCPUs (AMD EPYC), summing to 17 s.", "Together these used 2.2 vCPU-hours."]}}